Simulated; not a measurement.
{"material": "CaNi4Sn2", "space_group": "I4/mcm (140)", "method": "Plane-wave PAW DFT in our DFT code, on a perfect, fully ordered crystal, which may really be disordered, or stable only at another pressure or temperature. The main method, r²SCAN, relaxed it at 0 K within its space group, and searched its primitive cell for a lower electronic or magnetic state. Its Fermi surface is in r²SCAN, PBEsol, LAK (the meta-GGA of Lebeda, Aschebrock and Kümmel), HSE06 and r²SCAN with spin–orbit coupling, all from that structure and any moments, with no further search. Spin–orbit coupling is left out unless it's named. The interpolated bands were cut into sheets at a row of energies, for a thermal mean at 295 K, and Chambers's formula was summed over the electrons' semiclassical orbits on them, without magnetic breakdown. Except in any section on phonons, the scattering isn't calculated. Every state is assumed to have either the same mean free path λ or the same relaxation time, whose size then cancels from the weak-field Hall coefficient. In r²SCAN, PBEsol, LAK, HSE06 and r²SCAN with spin–orbit coupling the sheets are the program's coarser ones, since the run with the usual ones failed. The Hall tensors for assumed scattering in r²SCAN, PBEsol, LAK, HSE06 and r²SCAN with spin–orbit coupling, at 295 K, and any bands' parts of them, come instead from further runs, in which our own code summed the weak-field limit of Chambers's formula over the sheets' triangles, with no orbits. Those sheets were cut at the usual accuracy, though in LAK, HSE06 and r²SCAN with spin–orbit coupling without the program's optional refinement.", "definitions": "The Hall tensor R is that of E = (R B) × J, and is negative for electrons. Its mean is a third of its trace. The Hall density is 1/|eR|, from that mean, and counts the carriers only for a single round pocket. ρλ is the resistivity times an equal path, and its mean is that of the mean conductivity. The Hall mobility is the size of the mean R over the mean resistivity, so in an anisotropic metal it mixes directions. It's left out where the anisotropy is extreme, or puts it above the mobility for every choice of axes. The ballistic conductance is per area of the named plane. x lies along a, y in the plane of a and b, and z at right angles to both.", "tests": "Our tests, as shares of a Hall tensor's largest component (or of 0.5e-10 m³/C, if that is more), for assumed scattering: in the main method, finer meshes and sheets moved about 4,000 metals' tensors at 0 K by a median 0.3%, about one in 100 by over 10%, and the worst by 56%. Our own sum over the triangles stands in for the orbits where the usual sheets failed, where ρλ differs over tenfold between directions, or where the tensors at 0 and 295 K lie very far apart. In PBEsol, VASP with BoltzTraP2 repeated 131 cells of up to 8 atoms within a median 2.5% for equal paths and 5% for equal times, though a tenth were over about 20% off, and the worst 73%. The finer settings moved the mean transverse magnetoresistance at 100 T nm by a median 0.3% of itself and up to 20%, where it's over 0.001%. HSE06's k-mesh is twice as coarse as the others', and neither it nor the phonons' meshes were tested.", "lab_check": "Our Hall coefficients missed their lab check, which was fixed beforehand for equal paths. In 15 nonmagnetic compounds at room temperature, two of them silicides and none an aluminide, the main method's differed from the measured ones by a median 59%, with one sign wrong, and 5 of 14 elements' signs were wrong too. For equal times the compounds' differed by 57%, with no sign wrong. With the phonons' own scattering they differed by 39%, with no sign wrong, in the 14 that gave a value. Most of the measurements are of films or were read off figures, and three doubtful ones were left out. Other studies of three of our worst misses, which we looked for only afterwards, differ from those used by up to tenfold and lie nearer to ours, so these figures may overstate our errors up to twofold.", "doubts": ["Some of these results are doubtful; see the notes after them."], "with_the_phonons'_scattering": "Its phonons weren't calculated, so its stability is unchecked too.", "Hall_coefficient_at_295_K_for_assumed_scattering_1e-10_m3_C": {"r²SCAN": {"equal_mean_free_paths": {"field along a": -2.06, "field along c": -3.63, "mean": -2.58}, "equal_relaxation_times": {"field along a": -0.352, "field along c": -3.36, "mean": -1.36}}, "PBEsol": {"equal_mean_free_paths": {"field along a": -1.84, "field along c": -3.12, "mean": -2.26}, "equal_relaxation_times": {"field along a": -0.487, "field along c": -2.9, "mean": -1.29}}, "LAK": {"equal_mean_free_paths": {"field along a": -2.05, "field along c": -4.49, "mean": -2.86}, "equal_relaxation_times": {"field along a": -0.024, "field along c": -4.26, "mean": -1.44}}, "HSE06": {"equal_mean_free_paths": {"field along a": -1.79, "field along c": -3.89, "mean": -2.49}, "equal_relaxation_times": {"field along a": -0.73, "field along c": -3.11, "mean": -1.52}}, "r²SCAN with spin–orbit coupling": {"equal_mean_free_paths": {"field along a": -1.93, "field along c": -4.36, "mean": -2.74}, "equal_relaxation_times": {"field along a": -0.015, "field along c": -3.71, "mean": -1.25}}}, "its_mean_for_equal_paths": {"sign": "All 5 methods with a value have it negative, though they share that assumption.", "range_across_methods_1e-10_m3_C": 0.6, "as_percent_of_their_mean_size": 23.0}, "from_that_mean": {"r²SCAN": {"sign": "as of electrons", "Hall_density_1e22_per_cm3": 2.42, "Hall_density_per_atom": 0.393, "Hall_mobility_for_each_nm_of_path_cm2_V_s": 1.61}, "PBEsol": {"sign": "as of electrons", "Hall_density_1e22_per_cm3": 2.76, "Hall_density_per_atom": 0.448, "Hall_mobility_for_each_nm_of_path_cm2_V_s": 1.44}, "LAK": {"sign": "as of electrons", "Hall_density_1e22_per_cm3": 2.18, "Hall_density_per_atom": 0.355, "Hall_mobility_for_each_nm_of_path_cm2_V_s": 1.73}, "HSE06": {"sign": "as of electrons", "Hall_density_1e22_per_cm3": 2.51, "Hall_density_per_atom": 0.407, "Hall_mobility_for_each_nm_of_path_cm2_V_s": 1.58}, "r²SCAN with spin–orbit coupling": {"sign": "as of electrons", "Hall_density_1e22_per_cm3": 2.28, "Hall_density_per_atom": 0.37, "Hall_mobility_for_each_nm_of_path_cm2_V_s": 1.66}}, "by_band_in_r²SCAN_for_equal_paths": {"about": "The bands near the Fermi level, upwards in energy, but for those with next to no part. Two that a screw axis sticks together on a face of the zone count as one.", "bands": [{"percent_of_the_conductivity": 1.7, "part_of_the_mean_Hall_coefficient_1e-10_m3_C": 0.676}, {"percent_of_the_conductivity": 43.7, "part_of_the_mean_Hall_coefficient_1e-10_m3_C": 1.11}, {"percent_of_the_conductivity": 44.5, "part_of_the_mean_Hall_coefficient_1e-10_m3_C": -2.49}, {"percent_of_the_conductivity": 9.7, "part_of_the_mean_Hall_coefficient_1e-10_m3_C": -1.73}, {"percent_of_the_conductivity": 0.2, "part_of_the_mean_Hall_coefficient_1e-10_m3_C": -0.145}]}, "magnetoresistance": {"about": "The rise of the resistivity in a field, in % and to no finer than 0.001, for equal paths. It depends only on the field times the path. A mean is over fields and currents along x, y and z. These values have no lab check.", "transverse_mean": {"r²SCAN": {"100 T nm": 3.5, "1000 T nm": 57.0}, "PBEsol": {"100 T nm": 3.4, "1000 T nm": 58.0}, "LAK": {"100 T nm": 3.4, "1000 T nm": 55.0}, "HSE06": {"100 T nm": 3.4, "1000 T nm": 50.0}, "r²SCAN with spin–orbit coupling": {"100 T nm": 3.0, "1000 T nm": 54.0}}, "longitudinal_mean": {"r²SCAN": {"100 T nm": 1.6, "1000 T nm": 26.0}, "PBEsol": {"100 T nm": 1.6, "1000 T nm": 26.0}, "LAK": {"100 T nm": 1.6, "1000 T nm": 25.0}, "HSE06": {"100 T nm": 1.5, "1000 T nm": 23.0}, "r²SCAN with spin–orbit coupling": {"100 T nm": 1.3, "1000 T nm": 24.0}}, "in_r²SCAN_at_100_T_nm": {"field along x": {"current along x": 2.0, "current along y": 3.1, "current along z": 5.3}, "field along y": {"current along x": 3.1, "current along y": 2.0, "current along z": 5.3}, "field along z": {"current along x": 2.0, "current along y": 2.0, "current along z": 0.85}}}, "Fermi_surface": {"r²SCAN": {"rho_lambda_1e-16_ohm_m2": {"along a": 21.4, "along c": 10.6, "mean": 16.0}, "mean_speed_1e5_m_s": 3.9, "ballistic_conductance_1e15_S_m2": {"(001)": 0.579, "(100)": 0.379, "(110)": 0.369, "(101)": 0.519, "(111)": 0.472}}, "PBEsol": {"rho_lambda_1e-16_ohm_m2": {"along a": 20.8, "along c": 10.5, "mean": 15.7}, "mean_speed_1e5_m_s": 3.73, "ballistic_conductance_1e15_S_m2": {"(001)": 0.591, "(100)": 0.389, "(110)": 0.378, "(101)": 0.53, "(111)": 0.482}}, "LAK": {"rho_lambda_1e-16_ohm_m2": {"along a": 22.5, "along c": 10.8, "mean": 16.5}, "mean_speed_1e5_m_s": 3.86, "ballistic_conductance_1e15_S_m2": {"(001)": 0.568, "(100)": 0.363, "(110)": 0.354, "(101)": 0.506, "(111)": 0.46}}, "HSE06": {"rho_lambda_1e-16_ohm_m2": {"along a": 21.4, "along c": 10.3, "mean": 15.7}, "mean_speed_1e5_m_s": 5.76, "ballistic_conductance_1e15_S_m2": {"(001)": 0.597, "(100)": 0.38, "(110)": 0.367, "(101)": 0.529, "(111)": 0.483}}, "r²SCAN with spin–orbit coupling": {"rho_lambda_1e-16_ohm_m2": {"along a": 21.9, "along c": 11.1, "mean": 16.5}, "mean_speed_1e5_m_s": 3.77, "ballistic_conductance_1e15_S_m2": {"(001)": 0.556, "(100)": 0.368, "(110)": 0.36, "(101)": 0.501, "(111)": 0.457}}}, "at_0_K": {"Hall_coefficient_1e-10_m3_C": {"r²SCAN": {"equal_mean_free_paths": {"field along a": -4.26, "field along c": -4.07, "mean": -4.2}, "equal_relaxation_times": {"field along a": -0.724, "field along c": -3.38, "mean": -1.61}}}, "largest_change_of_a_component_with_finer_meshes_and_sheets_in_r²SCAN": {"equal_mean_free_paths": {"1e-10_m3_C": 0.036, "percent_of_the_largest_component": 0.8}, "equal_relaxation_times": {"1e-10_m3_C": 0.008, "percent_of_the_largest_component": 0.2}}}, "copper_calculated_likewise": {"Hall_coefficient_at_295_K_1e-10_m3_C": {"with_the_phonons'_scattering": {"r²SCAN": -0.399, "PBEsol": -0.389, "RPBE": -0.477}, "equal_mean_free_paths": {"r²SCAN": -0.357, "PBEsol": -0.358, "LAK": -0.35, "HSE06": -0.375}, "equal_relaxation_times": {"r²SCAN": -0.452, "PBEsol": -0.453, "LAK": -0.444, "HSE06": -0.472}}, "transverse_magnetoresistance_at_100_T_nm_percent": {"r²SCAN": 0.027, "PBEsol": 0.027, "LAK": 0.027, "HSE06": 0.028}}, "structure_in_r²SCAN": {"conventional_cell": {"lengths_A": [7.6463, 7.6463, 7.7834], "angles_deg": [90.0, 90.0, 90.0]}, "primitive_vectors_A": [[-3.8231, 3.8231, 3.8917], [3.8231, -3.8231, 3.8917], [3.8231, 3.8231, -3.8917]], "fractional_sites": [["Ca", 0.25, 0.25, 0.0], ["Ca", 0.75, 0.75, 0.0], ["Ni", 0.8034, 0.3034, 0.7774], ["Ni", 0.526, 0.026, 0.2226], ["Ni", 0.3034, 0.526, 0.5], ["Ni", 0.026, 0.8034, 0.5], ["Ni", 0.974, 0.1966, 0.5], ["Ni", 0.6966, 0.474, 0.5], ["Ni", 0.474, 0.974, 0.7774], ["Ni", 0.1966, 0.6966, 0.2226], ["Sn", 0.841, 0.341, 0.1819], ["Sn", 0.159, 0.659, 0.8181], ["Sn", 0.341, 0.159, 0.5], ["Sn", 0.659, 0.841, 0.5]]}, "notes_on_the_results": {"doubts": ["In HSE06 the program warned of a possible lower state, with a gap or unpaired spins, though true metals can get that warning too. None was searched for.", "In r²SCAN its ρλ differs 2-fold between directions, so a polycrystal's Hall coefficient can lie far from this mean."]}, "run_times": ["r²SCAN relaxation of the crystal, with a search for lower electronic states, in our DFT code (14 atoms): 281 s on 32 vCPUs (Intel Xeon).", "r²SCAN Fermi sheets at 295 K, with their orbits in a magnetic field, in our DFT code, in which at least one calculation stopped for want of memory, 2 runs: 97 to 163 s each on 16 vCPUs (AMD EPYC).", "r²SCAN Fermi sheets at 295 K, with their orbits in a magnetic field, in our DFT code (14 atoms): 485 s on 32 vCPUs (Intel Xeon).", "r²SCAN Fermi sheets at 0 K, with their orbits in a magnetic field, in our DFT code, 2 runs (14 atoms): 150 to 273 s each on 16 vCPUs (Intel Xeon).", "PBEsol Fermi sheets at 295 K, with their orbits in a magnetic field, in our DFT code, in which at least one calculation stopped for want of memory, 2 runs: 70 to 79 s each on 16 vCPUs (AMD EPYC).", "PBEsol Fermi sheets at 295 K, with their orbits in a magnetic field, in our DFT code (14 atoms): 134 s on 32 vCPUs (AMD EPYC).", "LAK Fermi sheets at 295 K, with their orbits in a magnetic field, in our DFT code, in which at least one calculation stopped for want of memory, 2 runs: 116 to 180 s each on 16 vCPUs (Intel Xeon).", "LAK Fermi sheets at 295 K, with their orbits in a magnetic field, in our DFT code (14 atoms): 128 s on 32 vCPUs (AMD EPYC).", "HSE06 Fermi sheets at 295 K, with their orbits in a magnetic field, in our DFT code, in which at least one calculation stopped for want of memory, 2 runs: 112 to 177 s each on 16 vCPUs (AMD EPYC).", "HSE06 Fermi sheets at 295 K, with their orbits in a magnetic field, in our DFT code (14 atoms): 182 s on 32 vCPUs (AMD EPYC).", "r²SCAN with spin–orbit coupling Fermi sheets at 295 K, with their orbits in a magnetic field, in our DFT code, in which at least one calculation stopped for want of memory, 2 runs: 290 to 480 s each on 16 vCPUs (AMD EPYC, Intel Xeon).", "r²SCAN with spin–orbit coupling Fermi sheets at 295 K, with their orbits in a magnetic field, in our DFT code (14 atoms): 241 s on 32 vCPUs (Intel Xeon).", "r²SCAN Fermi sheets at 295 K, for the sum over their triangles, in our DFT code, in which at least one calculation stopped for want of memory: 213 s on 16 vCPUs (Intel Xeon).", "r²SCAN Fermi sheets at 295 K, for the sum over their triangles, in our DFT code, in which at least one calculation stopped for want of memory: 80 s on 32 vCPUs (AMD EPYC).", "r²SCAN Fermi sheets at 295 K, for the sum over their triangles, in our DFT code (14 atoms): 733 s on 32 vCPUs (AMD EPYC).", "PBEsol Fermi sheets at 295 K, for the sum over their triangles, in our DFT code, in which at least one calculation stopped for want of memory, 2 runs: 117 to 180 s each on 16 vCPUs (AMD EPYC, Intel Xeon).", "PBEsol Fermi sheets at 295 K, for the sum over their triangles, in our DFT code, in which at least one calculation stopped for want of memory, 2 runs: 75 to 116 s each on 32 vCPUs (AMD EPYC, Intel Xeon).", "PBEsol Fermi sheets at 295 K, for the sum over their triangles, in our DFT code, 2 runs (14 atoms): 217 to 722 s each on 32 vCPUs (AMD EPYC, Intel Xeon).", "LAK Fermi sheets at 295 K, for the sum over their triangles, in our DFT code, in which at least one calculation stopped for want of memory: 265 s on 16 vCPUs (AMD EPYC).", "LAK Fermi sheets at 295 K, for the sum over their triangles, in our DFT code, in which at least one calculation stopped for want of memory: 225 s on 32 vCPUs (Intel Xeon).", "LAK Fermi sheets at 295 K, for the sum over their triangles, in our DFT code (14 atoms): 126 s on 32 vCPUs (AMD EPYC).", "HSE06 Fermi sheets at 295 K, for the sum over their triangles, in our DFT code, in which at least one calculation stopped for want of memory: 211 s on 16 vCPUs (Intel Xeon).", "HSE06 Fermi sheets at 295 K, for the sum over their triangles, in our DFT code (14 atoms): 305 s on 32 vCPUs (Intel Xeon).", "r²SCAN with spin–orbit coupling Fermi sheets at 295 K, for the sum over their triangles, in our DFT code, in which at least one calculation stopped for want of memory: 251 s on 16 vCPUs (AMD EPYC).", "r²SCAN with spin–orbit coupling Fermi sheets at 295 K, for the sum over their triangles, in our DFT code, in which at least one calculation stopped for want of memory: 223 s on 32 vCPUs (AMD EPYC).", "r²SCAN with spin–orbit coupling Fermi sheets at 295 K, for the sum over their triangles, in our DFT code (14 atoms): 244 s on 32 vCPUs (AMD EPYC)."]}